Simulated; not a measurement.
{"formula": "Li3IrF7", "space_group": "Cm", "property": "effective masses", "method": {"name": "r²SCAN without spin–orbit coupling or phonons, as the bare bands' conductivity masses, averaged over each edge's carriers at 300 K", "program": "The DFT code and BoltzTraP2 26.3.1"}, "notes": ["A carrier's mass is the harmonic mean over directions.", "The distance to the next band is the least at one k-point, among the states within 0.1 eV of the edge.", "A density-of-states mass is that of one band with both spins which would hold as many carriers.", "Spin–orbit coupling on its heavy atoms can change the masses markedly.", "The moments are held in their order, which a real crystal may have lost at 300 K. Another order, even of nearly the same energy, can halve or double a heavy mass.", "Values are capped at 50 mₑ. A heavier mass is only rough, and the interpolation's noise can make it far too light.", "Coordinates of k are in the reciprocal axes of the conventional cell.", "The remaining notes are on the crystal's structure and ground state.", "The magnetic orders were compared without spin–orbit coupling, which is strong on Ir, and can change which is lowest.", "r²SCAN can choose the wrong magnetic order, or give one to a crystal that really has none."], "caution": "Some of these results are doubtful; see the notes after them.", "structure": {"cell": {"a": 6.892, "b": 7.31, "c": 5.612, "beta": 107.6}, "sites": [["Li", "2a", 0, 0, 0], ["Li", "4b", 0.1032, 0.2244, 0.4172], ["Ir", "2a", 0.4762, 0, 0.8252], ["F", "2a", 0.021, 0, 0.3202], ["F", "2a", 0.2073, 0, 0.8553], ["F", "2a", 0.7393, 0, 0.7727], ["F", "4b", 0.0531, 0.3078, 0.0766], ["F", "4b", 0.3992, 0.1907, 0.5658]], "relaxed_in": "r²SCAN", "starting_structure": "a calculated one from the Alexandria database"}, "values": {"electron_mass_mₑ": 43, "electron_masses_by_direction_mₑ": {"along b": 27, "along a": 33, "normal to the ab plane": "over 50"}, "electron_density_of_states_mass_mₑ": 18, "effective_density_of_conduction_states_at_300_K_per_cm3": 2e+21, "conduction_bottom_at": "Γ", "distance_to_the_next_conduction_band_of_its_spin_eV": 2.85, "distance_to_the_conduction_bottom_of_the_other_spin_eV": 2.67, "hole_mass_mₑ": 24, "hole_masses_by_direction_mₑ": {"along b": 18, "at 6° from [10−1]": 22, "at 18° from [101]": 42}, "hole_density_of_states_mass_mₑ": 9.9, "effective_density_of_valence_states_at_300_K_per_cm3": 7.8e+20, "valence_top_at": "zone-boundary point k = (0, 0, 0.5)", "distance_to_the_next_valence_band_of_its_spin_eV": 0.04, "distance_to_the_valence_top_of_the_other_spin_eV": 0.31}, "ground_state": {"method": "r²SCAN", "program": "dft", "energy_above_hull_meV_per_atom": 67, "magnetic_order": "ferromagnetic", "kind_of_order_is_decided_in_this_method": false}, "notes_on_the_results": {"notes": ["The conduction band comes within 0.02 eV of its bottom at the zone-boundary point k = (0, 0, 0.5) too.", "Electrons, whose edge lies at Γ: 27.2 mₑ along b, 33.3 along a and 350 normal to the ab plane, with a harmonic mean of 43.0. Their band comes within 0.02 eV of that edge at the zone-boundary point k = (0, 0, 0.5), where the gap counts as direct. Their density-of-states mass, that of one band with both spins which would hold as many carriers as all their valleys do, is 18.4 mₑ. At the edge's own wavevector, the next band of its spin lies 3.05 eV higher. Among the states within 0.1 eV of the edge, that vertical distance falls to about 2.85 eV. The other spin's edge lies about 2.67 eV higher.", "The gap of these bands, 0.50 eV, is well under HSE06's, 2.12, so their edges may be other states than the real ones, or have other shapes.", "The remaining notes are on the crystal's structure and ground state.", "The magnetic order is undecided, since the lowest states are too close to rank with confidence.", "Without a U, the gap in r²SCAN of a compound with moments on an open d shell can be several times too narrow."], "on_the_method": {"known_error": "We have no test on magnets or on bands as narrow as its electrons' and holes', whose masses depend strongly on the functional, and whose real carriers often hop as small polarons."}}, "run_times": {"this_property": ["r²SCAN single point with band energies, 4 runs (11 atoms, 288 k-points, spin-polarised): from 16 s (bands at 109 k-points) to 52 s (bands at 320 k-points) on 16 vCPUs (Intel Xeon), summing to 2.1 min.", "BoltzTraP2, band interpolation and Boltzmann transport (11 atoms, 5 bands, 109 irreducible k-points): 4 s on 4 vCPUs (AMD EPYC).", "Together these used 33 vCPU-minutes."]}}